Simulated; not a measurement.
{"property": "migration barrier of a dopant or an impurity", "host": "LiTaO3", "host_structure": "rhombohedral", "guest": "P", "defect": "interstitial P", "charge": 5, "unpaired_electrons": 0, "choice_of_charge": "A rough first look in r²SCAN tried the charges +5, +3, +1 and −1. This one was taken as the lowest of those over part of the gap. It needn't be the stable one at a given Fermi level.", "definition": "The highest point of the lowest path that was found on which the guest can travel without end in at least one direction, counted from the defect's lowest form (a form is a relaxed local minimum), at a fixed charge and spin. As for diffusion in equilibrium, the path needn't pass through that form, though a guest that starts there has to get out of it first. The guest may take a host atom's site while that atom stays beside it (within 3.3 Å for the lowest form, unless the path has a lower one, and about 4.7 Å on the way, or 0.3 Å more in the larger cell). It leaves out the energy to form the defect, and any trapping at others.", "method": "Plane-wave PAW DFT in our DFT code, on the host's r²SCAN lattice, with the supercell fixed and all atoms free. Forms were relaxed from many starts and joined by climbing-image elastic bands, in r²SCAN at 420 eV, in 80 sites with one mean-value k-point. The search then went on from its low forms and hops in 250 sites with the Γ point. In all it took 262 relaxations and 188 bands in r²SCAN. r²SCAN's barrier is from single points on the deciding structures, at 520 eV with one mean-value k-point. HSE06's adds to each of those the change from r²SCAN to HSE06 in the 80-site cell, where both relaxed the forms and the bands. HSE06 had no search of its own. The barrier has no spin polarisation. Single points at 420 eV, with the searches' k-points, then tested the lowest form and the highest saddle against r²SCAN's triplet and, if that lay under 2.5 eV above, against a start with opposite spins. Warnings about magnetism can come from those. A charged cell has a uniform background, and no correction, which would nearly cancel in a barrier. There is no zero-point, thermal, spin–orbit or added dispersion term.", "known_errors": "Against measured barriers of interstitials, r²SCAN missed 13 in covalent semiconductors, mostly silicon, by 0.11 eV on average (at worst 0.75 too low); 5 of H, Li and He in TiO₂, SnO₂ and In₂O₃ by 0.42 eV on average (at worst 1.15 too low); and 10 loosely measured ones, most in nitrides, by 0.43 eV on average (at worst 1.15 too low). HSE06 did about as well. None was of a halogen or in HfO₂, ZrO₂ or Al₂O₃, and a measured barrier can include trapping or be along a harder direction. The search can miss a lower form or path. A second one, with other random starts and twice the effort, moved 3 of 97 barriers by over 0.1 eV. VASP, on the same structures, came within 0.02 eV of 18 r²SCAN barriers of closed-shell defects in hosts with a gap, on average, and 0.11 at worst.", "doubts": ["Some of these results are doubtful; see the notes after them."], "migration_barrier_eV": {"r2SCAN": 2.41, "HSE06": 2.45}, "r2SCAN_barrier_is_for_travel": "in all three dimensions", "directions": {"about": "These are r²SCAN's as relaxed, and those by extent count from form A. Directions and planes are in the conventional cell, and stand for their equivalents, which together may span more dimensions than one path does. All but the lowest had a lighter search, and so are upper bounds.", "r2SCAN_barriers_by_extent_of_travel_eV": {"in all three dimensions": 2.4}}, "path": {"about": "Structures and energies here are r²SCAN's as relaxed, before the final single points, and energies count from form A. A letter stands for all of a form's copies by symmetry, and a hop may be taken either way. Up to five of the lowest forms are listed, with those on the path. Other atoms than those named may lie well off their sites.", "forms": {"A": {"r2SCAN_energy_eV": 0.0, "is": "P between the sites, with a displaced Li atom 2.5 Å from it. Nearest to the guest are 4 O at 1.54 to 1.59 Å."}, "B": {"r2SCAN_energy_eV": 0.01, "is": "P between the sites, with a displaced Ta atom 3.0 Å from it. Nearest to the guest are 4 O at 1.53 to 1.58 Å."}, "C": {"r2SCAN_energy_eV": 0.06, "is": "P between the sites. Nearest to the guest are 6 O at 1.73 Å."}, "D": {"r2SCAN_energy_eV": 0.16, "is": "P on a site of Li, with a displaced Li atom 3.0 Å from it. Nearest to the guest are 6 O at 1.69 to 1.82 Å."}, "E": {"r2SCAN_energy_eV": 0.18, "is": "P 0.7 Å from a site of Ta, with a displaced Ta atom 3.0 Å from it. Nearest to the guest are 4 O at 1.53 to 1.61 Å."}, "F": {"r2SCAN_energy_eV": 0.35, "is": "P 0.5 Å from a site of Li, with a displaced Li atom 2.2 Å from it. Nearest to the guest are 6 O at 1.73 to 1.74 Å."}, "G": {"r2SCAN_energy_eV": 0.54, "is": "P between the sites. Nearest to the guest are 4 O at 1.52 to 1.58 Å."}, "H": {"r2SCAN_energy_eV": 0.55, "is": "P between the sites, with a displaced Ta atom 3.2 Å from it. Nearest to the guest are 4 O at 1.51 to 1.57 Å."}, "I": {"r2SCAN_energy_eV": 0.56, "is": "P between the sites, with a displaced Li atom 2.5 Å from it. Nearest to the guest are 4 O at 1.54 to 1.57 Å."}, "J": {"r2SCAN_energy_eV": 0.72, "is": "P between the sites. Nearest to the guest are 4 O at 1.52 to 1.56 Å."}, "K": {"r2SCAN_energy_eV": 0.95, "is": "P between the sites, with a displaced Ta atom 3.2 Å from it. Nearest to the guest are 3 O at 1.48 Å."}}, "hops": [{"hop": 1, "between": ["A", "K"], "largest_moves": "O by 0.8 Å and P by 0.7 Å", "r2SCAN_energies_along_it_eV": [0.0, 0.04, 0.32, 0.85, 1.09, 0.95]}, {"hop": 2, "between": ["K", "B"], "largest_moves": "O by 0.9 Å and P by 0.4 Å", "r2SCAN_energies_along_it_eV": [0.95, 0.99, 1.06, 0.65, 0.13, 0.01]}, {"hop": 3, "between": ["H", "B"], "largest_moves": "P by 1.3 Å and Li by 1.0 Å", "r2SCAN_energies_along_it_eV": [0.55, 0.64, 0.9, 1.34, 2.4, 1.06, 0.19, 0.01], "is_the_highest": true}, {"hop": 4, "between": ["H", "G"], "largest_moves": "Ta by 2.0 Å and Li by 1.3 Å", "r2SCAN_energies_along_it_eV": [0.55, 0.73, 1.38, 2.09, 1.74, 1.32, 1.08, 0.76, 0.54]}, {"hop": 5, "between": ["G", "J"], "largest_moves": "Li by 1.8 Å and Li by 1.2 Å", "r2SCAN_energies_along_it_eV": [0.54, 0.63, 0.96, 0.98, 1.03, 1.02, 1.1, 1.24, 1.15, 0.88, 0.72]}, {"hop": 6, "between": ["I", "J"], "largest_moves": "P by 0.9 Å", "r2SCAN_energies_along_it_eV": [0.56, 0.59, 0.65, 1.09, 1.37, 1.56, 1.16, 0.81, 0.72]}, {"hop": 7, "between": ["F", "I"], "largest_moves": "P by 0.9 Å", "r2SCAN_energies_along_it_eV": [0.35, 0.58, 0.83, 0.64, 0.56]}], "a_sequence_of_hops_that_repeats": [1, 2, 3, 4, 5, 6, 7, 7, 6, 5, 4, 3, 2, 1], "at_the_highest_saddle": "Nearest to the guest are 3 O at 1.50 to 1.54 Å and 1 O at 2.09 Å.", "in_HSE06": "Its value is from another path than this one, which comes close in r²SCAN."}, "r2SCAN_as_relaxed_by_sites_in_the_supercell_eV": {"80": 2.35, "250": 2.4}, "structures": {"about": "The cells are the host's r²SCAN ones. The atoms are those within 4.5 Å of the guest, in Å from it, as r²SCAN relaxed them. The saddle needn't lie beside the lowest form.", "space_group": "R3c (161)", "conventional_cell_ang": [[5.137, 0.0, 0.0], [-2.568, 4.449, 0.0], [0.0, 0.0, 13.802]], "supercell_ang": [[0.0, 0.0, -13.802], [0.0, 14.829, 4.601], [12.842, 7.414, -4.601]], "lowest_form": ["P 0.00 0.00 0.00", "O -1.37 -0.45 -0.53", "O 0.75 1.14 -0.71", "O 0.91 -1.25 -0.08", "O -0.35 0.77 1.34", "Li 0.34 -0.59 2.46", "Ta 0.21 2.80 0.48", "O -0.86 -2.05 1.83", "Li -2.37 1.14 -1.26", "O 2.22 -0.42 1.96", "Li 2.65 1.05 -1.29", "Ta -2.46 -1.96 0.53", "O -1.44 2.81 -0.49", "O -0.81 1.05 -2.91", "Li 0.15 -3.05 -1.20", "Ta 2.85 -1.79 0.58", "O 1.90 -0.20 -2.89", "O -0.51 -1.91 -2.86", "O 1.78 2.44 1.72", "O -3.03 -0.41 1.77", "Ta 0.19 -0.36 -3.63", "O 3.71 -0.49 -0.53", "O -1.71 -3.34 -0.54", "O 1.79 -3.11 1.76", "Ta -2.60 1.07 2.89", "Ta 2.81 1.20 2.77", "O 1.18 3.96 -0.56", "O -1.39 -0.14 3.96", "Li 0.24 2.70 -3.34", "O 1.15 0.98 4.03", "O -3.98 -1.61 -0.54", "O -3.29 -0.11 -2.84", "Ta 0.19 -3.40 2.74", "O 2.15 2.55 -2.84", "O -0.46 3.97 1.85", "O -3.31 2.42 1.74", "O -4.30 1.09 -0.53", "O 0.81 -1.81 4.00"], "highest_saddle": ["P 0.00 0.00 0.00", "O -1.17 -0.74 0.57", "O 1.21 0.65 0.63", "O -0.18 0.25 -1.51", "O -0.93 1.85 0.31", "O 1.19 -1.76 0.34", "Li -2.44 0.74 -0.24", "Ta 0.44 2.38 1.60", "Li 0.41 -0.81 2.76", "O -0.47 0.93 2.82", "Li 3.00 0.66 -0.29", "Ta 0.61 -1.06 -2.88", "O 2.25 -0.78 -2.04", "O -0.26 -2.47 -2.00", "Li 0.52 2.23 -2.54", "Li 0.36 -3.44 -0.30", "O -3.02 -0.58 -1.85", "Ta -2.22 -2.42 1.48", "O 2.38 2.03 -1.88", "O 2.36 -0.84 2.73", "O -0.61 -2.47 2.72", "Ta 2.80 -2.18 1.24", "O 1.43 3.49 0.43", "O -2.70 2.02 -1.87", "O 2.02 2.04 2.73", "O -2.79 -0.87 2.71", "Li -2.22 -2.32 -2.44", "Ta -2.32 0.70 -3.25", "O -1.49 -3.77 0.34", "O 3.98 -0.95 0.36", "O -1.19 -0.80 -3.95", "O -4.16 0.59 0.42", "O 1.24 0.59 -4.02", "O -0.47 3.79 -1.87", "O -3.75 -2.07 0.39", "Ta -2.18 0.68 3.65", "Ta -2.12 3.67 -0.94"]}, "notes_on_the_results": {"doubts": ["In r²SCAN a form with the displaced host atom further from the guest, or the host further rearranged, lies up to 1.1 eV below the lowest compact form. It isn't the zero here, so the barrier may be too low by that much, or the defect may break up before it travels.", "The lowest form's or the saddle's largest moves, in the smaller cell and then in HSE06, add up to over 0.8 Å, so HSE06's value is less sure."]}, "warnings_in_any_run_including_those_set_aside": {"cutoff_below_recommended": "The cutoff of 420 eV is below the recommended 500 eV.", "lost_moment": "An atom or the cell lost its initial magnetic moment.", "changed_orbitals": "An atom's p, d or f electrons moved to other orbitals or atoms between two SCF runs.", "neb_end_point": "The first end point has a residual force of 0.465 eV/Å, so the barrier from this end point is underestimated.", "barrier_in_doubt": "The path is highest at an end point, so it has no barrier, to the accuracy of force_tolerance.", "neb_electronic_states": "The barrier may be based on energies from two different electronic states."}, "run_times": ["a first look at one charge, with several r²SCAN relaxations side by side, in our DFT code (81 atoms): 235 s on 16 vCPUs (AMD EPYC).", "a stretch of the search, which is many r²SCAN relaxations and elastic bands, in our DFT code, 5 runs (81 to 251 atoms): 877 to 6,481 s each on 16 vCPUs (AMD EPYC).", "r²SCAN single point, in our DFT code, 2 runs (81 atoms): 16 to 17 s each on 16 vCPUs (AMD EPYC).", "r²SCAN single point, at the higher cutoff and on the finer mesh, in our DFT code, 6 runs (251 atoms): 54 to 64 s each on 16 vCPUs (AMD EPYC).", "relaxations in r²SCAN and then in HSE06, in our DFT code, 3 runs (81 atoms): 59 to 70 s each on 16 vCPUs (AMD EPYC).", "elastic bands in r²SCAN and then in HSE06, with their ends' relaxations, in our DFT code, 3 runs (81 atoms): 331 to 418 s each on 16 vCPUs (AMD EPYC).", "HSE06 single point, in our DFT code (81 atoms): 40 s on 16 vCPUs (AMD EPYC).", "r²SCAN single points that test a closed shell against spin-polarised states, in our DFT code, 3 runs (81 to 251 atoms): 45 to 170 s each on 16 vCPUs (AMD EPYC)."]}